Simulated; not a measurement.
{"formula": "CaBePu2N4", "space_group": "Cmcm", "property": "Bader charges", "method": {"name": "r²SCAN, with Bader's analysis of the density", "program": "our DFT code", "known_error": "In our tests on over 100 crystals, our DFT code's and VASP's mean charges of an element differed by 0.01 e in the median, and by about 0.3 e at most, in perchlorates, where our DFT code's match a calculation with all the electrons."}, "notes": ["Sites are numbered by element in the order of the structure's list, and are given only where an element's atoms differ by 0.05 e or more.", "A Bader charge is not an oxidation state: in a salt it's usually smaller, and in an alloy it also counts how the atoms share the space.", "Our own script averages the atoms' charges, and gives any maximum of the density on a bond between two like atoms of a non-metal or metalloid to those atoms.", "Electrons between the atoms, as in an electride, count as an atom's unless the density has a maximum there.", "The values leave out spin–orbit coupling.", "The remaining notes are on the crystal's structure and ground state.", "A partly filled 5f shell has several states in r²SCAN, and a calculation can end in one that is up to 0.1 eV per atom above the lowest, with another gap and another ranking of the magnetic orders. In our tests, r²SCAN's volumes for metals with moments on plutonium ran from 6% too small to 10% too large.", "The ground state's moments on plutonium are the spins alone, without the orbital moments that spin–orbit coupling brings. The real moments on plutonium, and their order, may be quite different, and in many such metals they vanish.", "DFT can miss strong correlation in the 5f bands of plutonium, so the real states at the Fermi level may be quite different.", "r²SCAN can give a metal moments that are too large, or that the real one lacks, and can choose the wrong order."], "caution": "The crystal's structure or ground state is in some doubt; see the notes after the results.", "values": {"mean_charges_e": {"Ca": 1.52, "Be": 1.68, "Pu": 1.99, "N": -1.8}, "charges_of_unlike_sites_e": {"N1": -1.62, "N2": -1.82, "N3": -1.87}, "mean_basin_volumes_Å3": {"Ca": 13.2, "Be": 1.8, "Pu": 16.3, "N": 15.3}}, "structure": {"cell": {"a": 3.455, "b": 11.242, "c": 11.173}, "sites": [["Ca", "4c", 0, 0.0974, 0.25], ["Be", "4c", 0, 0.8142, 0.25], ["Pu", "8f", 0, 0.3683, 0.0567], ["N", "4a", 0, 0, 0], ["N", "4c", 0, 0.4203, 0.25], ["N", "8f", 0, 0.2595, 0.6215]], "relaxed_in": "r²SCAN", "starting_structure": "a calculated one from the Alexandria database"}, "ground_state": {"method": "r²SCAN", "program": "our DFT code", "energy_above_hull_meV_per_atom": 40, "magnetic_order": "ferromagnetic"}, "notes_on_the_results": {"notes": ["The remaining notes are on the crystal's structure and ground state.", "The ground state's bands, in r²SCAN, touch or overlap only slightly, and that functional can close a real gap."]}, "run_times": {"this_property": ["Our DFT code, r²SCAN single point with Bader charges (16 atoms, 450 k-points, spin-polarised): 1.7 min on 16 vCPUs (Intel Xeon)."]}}